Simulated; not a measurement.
{"series": "A metal's adatom takes a ligand from the terrace and desorbs (the element that it takes: Cl; the atoms of that element that it already has: 0; its other ligands, which are O atoms: 2; the atoms of that element on the cell's terrace: 6)", "what_changes": "the metal and its face", "about": "These values are gathered from the members' own records, and the series may have further members that aren't given here. A pair of members is compared in the methods that have both. The methods disagree on it if two put it in opposite orders, each by more than any stated margin, and it's otherwise too close to tell if one is within that margin. Signs are counted likewise. A percentage is null where the mean size is within the margin. Agreement between methods doesn't show that they're right.", "quantities": [{"quantity": "the barrier to the ligand's uptake, from the lowest earlier minimum, in eV", "methods_and_checks": ["Plane-wave PAW DFT on slabs in the DFT code, with no zero-point terms. A learned potential proposed the structures, r²SCAN+rVV10 converged them, and any other method is a single point on those. This sort of step hasn't been checked against measurements. In a related check of 14 measured bonds of H, O, Cl and I atoms to metals, r²SCAN+rVV10 overbound by a mean 12% (28% in the four with a halogen), where RPBE erred by 5%. RPBE has no dispersion term, so can put a state that dispersion binds, as it does a large adsorbed molecule, far too high. The methods' agreement is therefore also counted without it. Each member's path starts from just one arrangement. So a difference of several tenths of an eV, or as much as a barrier itself, may only reflect the side from which the ligand comes, or a missed path."], "members": [{"member": "Mo on Mo(110)", "note": "Its own record lists a doubt. It counts from a form of the surface 0.26 eV below the prepared one. One of its adsorbed product's ligands still sits in a hollow of the terrace. Its path ends 0.37 eV above the lowest adsorbed product found.", "r²SCAN+rVV10": 0.08, "rev-vdW-DF2": 0.1, "RPBE": 0.06}, {"member": "Ru on Ru(0001)", "note": "The path rises with no saddle."}, {"member": "Ru on Ru(10-10)", "note": "Its own record lists a doubt.", "r²SCAN+rVV10": 0.52, "rev-vdW-DF2": 0.44, "RPBE": 0.22}, {"member": "W on W(110)", "note": "Its own record lists a doubt. Its path ends 0.48 eV above the lowest adsorbed product found. ", "r²SCAN+rVV10": 0.73, "rev-vdW-DF2": 0.8, "RPBE": 0.83}], "agreement": {"margin": 0.03, "all methods but RPBE": {"on_each_member's_sign": {"agree": 3, "disagree": 0}, "on_each_pair's_order": {"agree": 3, "disagree": 0}}, "all methods": {"on_each_member's_sign": {"agree": 3, "disagree": 0}, "on_each_pair's_order": {"agree": 3, "disagree": 0}}, "rev-vdW-DF2 against r²SCAN+rVV10": {"on_each_member's_sign": {"agree": 3, "disagree": 0}, "on_each_pair's_order": {"agree": 3, "disagree": 0}, "mean_difference": 0.00333, "mean_absolute_difference_as_percent_of_the_mean_size": 12.8, "mean_absolute_difference_in_changes_between_members_as_percent_of_their_mean_size": 23.1}, "RPBE against r²SCAN+rVV10": {"on_each_member's_sign": {"agree": 3, "disagree": 0}, "on_each_pair's_order": {"agree": 3, "disagree": 0}, "mean_difference": -0.0733, "mean_absolute_difference_as_percent_of_the_mean_size": 31.6, "mean_absolute_difference_in_changes_between_members_as_percent_of_their_mean_size": 61.5}}}, {"quantity": "the reaction energy of the ligand's uptake, to the lowest adsorbed product found, in eV", "methods_and_checks": ["Plane-wave PAW DFT on slabs in the DFT code, with no zero-point terms. A learned potential proposed the structures, r²SCAN+rVV10 converged them, and any other method is a single point on those. This sort of step hasn't been checked against measurements. In a related check of 14 measured bonds of H, O, Cl and I atoms to metals, r²SCAN+rVV10 overbound by a mean 12% (28% in the four with a halogen), where RPBE erred by 5%. RPBE has no dispersion term, so can put a state that dispersion binds, as it does a large adsorbed molecule, far too high. The methods' agreement is therefore also counted without it."], "members": [{"member": "Mo on Mo(110)", "note": "Its own record lists a doubt. It counts from a form of the surface 0.26 eV below the prepared one. One of its adsorbed product's ligands still sits in a hollow of the terrace.", "r²SCAN+rVV10": -0.31, "rev-vdW-DF2": -0.24}, {"member": "Ru on Ru(0001)", "note": "Its own record lists a doubt.", "r²SCAN+rVV10": 0.0, "rev-vdW-DF2": 0.06, "RPBE": 0.03}, {"member": "Ru on Ru(10-10)", "note": "Its own record lists a doubt.", "r²SCAN+rVV10": 0.33, "rev-vdW-DF2": 0.22, "RPBE": -0.19}, {"member": "W on W(110)", "note": "Its own record lists a doubt.", "r²SCAN+rVV10": -0.42, "rev-vdW-DF2": -0.29, "RPBE": -0.6}]}, {"quantity": "the desorption energy of the lowest adsorbed product found, in eV", "methods_and_checks": ["Plane-wave PAW DFT on slabs in the DFT code, with no zero-point terms. A learned potential proposed the structures, r²SCAN+rVV10 converged them, and any other method is a single point on those. This sort of step hasn't been checked against measurements. In a related check of 14 measured bonds of H, O, Cl and I atoms to metals, r²SCAN+rVV10 overbound by a mean 12% (28% in the four with a halogen), where RPBE erred by 5%. RPBE has no dispersion term, so can put a state that dispersion binds, as it does a large adsorbed molecule, far too high. The methods' agreement is therefore also counted without it."], "members": [{"member": "Mo on Mo(110)", "note": "Its own record lists a doubt. One of its adsorbed product's ligands still sits in a hollow of the terrace.", "r²SCAN+rVV10": 5.63, "rev-vdW-DF2": 5.11, "RPBE": 3.21}, {"member": "Ru on Ru(0001)", "note": "Its own record lists a doubt.", "r²SCAN+rVV10": 4.24, "rev-vdW-DF2": 3.87, "RPBE": 2.22}, {"member": "Ru on Ru(10-10)", "note": "Its own record lists a doubt.", "r²SCAN+rVV10": 5.41, "rev-vdW-DF2": 4.97, "RPBE": 3.0}, {"member": "W on W(110)", "note": "Its own record lists a doubt.", "r²SCAN+rVV10": 5.79, "rev-vdW-DF2": 5.38, "RPBE": 3.92}], "agreement": {"margin": 0.03, "all methods but RPBE": {"on_each_member's_sign": {"agree": 4, "disagree": 0}, "on_each_pair's_order": {"agree": 6, "disagree": 0}}, "all methods": {"on_each_member's_sign": {"agree": 4, "disagree": 0}, "on_each_pair's_order": {"agree": 6, "disagree": 0}}, "rev-vdW-DF2 against r²SCAN+rVV10": {"on_each_member's_sign": {"agree": 4, "disagree": 0}, "on_each_pair's_order": {"agree": 6, "disagree": 0}, "mean_difference": -0.435, "mean_absolute_difference_as_percent_of_the_mean_size": 8.3, "mean_absolute_difference_in_changes_between_members_as_percent_of_their_mean_size": 9.9}, "RPBE against r²SCAN+rVV10": {"on_each_member's_sign": {"agree": 4, "disagree": 0}, "on_each_pair's_order": {"agree": 6, "disagree": 0}, "mean_difference": -2.18, "mean_absolute_difference_as_percent_of_the_mean_size": 41.4, "mean_absolute_difference_in_changes_between_members_as_percent_of_their_mean_size": 41.9}}}, {"quantity": "the reaction energy, to the product in the gas, in eV", "methods_and_checks": ["Plane-wave PAW DFT on slabs in the DFT code, with no zero-point terms. A learned potential proposed the structures, r²SCAN+rVV10 converged them, and any other method is a single point on those. This sort of step hasn't been checked against measurements. In a related check of 14 measured bonds of H, O, Cl and I atoms to metals, r²SCAN+rVV10 overbound by a mean 12% (28% in the four with a halogen), where RPBE erred by 5%. RPBE has no dispersion term, so can put a state that dispersion binds, as it does a large adsorbed molecule, far too high. The methods' agreement is therefore also counted without it."], "members": [{"member": "Mo on Mo(110)", "note": "Its own record lists a doubt. It counts from a form of the surface 0.26 eV below the prepared one. One of its adsorbed product's ligands still sits in a hollow of the terrace.", "r²SCAN+rVV10": 5.32, "rev-vdW-DF2": 4.87, "RPBE": 2.76}, {"member": "Ru on Ru(0001)", "note": "Its own record lists a doubt.", "r²SCAN+rVV10": 4.24, "rev-vdW-DF2": 3.92, "RPBE": 2.25}, {"member": "Ru on Ru(10-10)", "note": "Its own record lists a doubt.", "r²SCAN+rVV10": 5.74, "rev-vdW-DF2": 5.19, "RPBE": 2.81}, {"member": "W on W(110)", "note": "Its own record lists a doubt.", "r²SCAN+rVV10": 5.37, "rev-vdW-DF2": 5.08, "RPBE": 3.32}], "agreement": {"margin": 0.03, "all methods but RPBE": {"on_each_member's_sign": {"agree": 4, "disagree": 0}, "on_each_pair's_order": {"agree": 6, "disagree": 0}}, "all methods": {"on_each_member's_sign": {"agree": 4, "disagree": 0}, "on_each_pair's_order": {"agree": 5, "disagree": 1}}, "rev-vdW-DF2 against r²SCAN+rVV10": {"on_each_member's_sign": {"agree": 4, "disagree": 0}, "on_each_pair's_order": {"agree": 6, "disagree": 0}, "mean_difference": -0.403, "mean_absolute_difference_as_percent_of_the_mean_size": 7.8, "mean_absolute_difference_in_changes_between_members_as_percent_of_their_mean_size": 20.0}, "RPBE against r²SCAN+rVV10": {"on_each_member's_sign": {"agree": 4, "disagree": 0}, "on_each_pair's_order": {"agree": 5, "disagree": 1}, "mean_difference": -2.38, "mean_absolute_difference_as_percent_of_the_mean_size": 46.1, "mean_absolute_difference_in_changes_between_members_as_percent_of_their_mean_size": 73.2}}}]}